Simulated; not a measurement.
{"formula": "LaCuGe", "space_group": "P-6m2", "property": "electric field gradients and quadrupole couplings", "method": {"name": "r²SCAN", "program": "dft", "known_error": "In our tests on 74 crystals, 83 quadrupole couplings of various elements lay typically 10% from the measured ones, and within 25% four times in five, though small ones can be far off."}, "notes": ["The gradients are for atoms at rest. Vzz is the tensor's principal value of largest size. A coupling is the size of eQVzz/h, for the isotope's tabulated quadrupole moment Q (Stone, IAEA, INDC(NDS)-0833, 2021)."], "caution": "Some of these results are doubtful; see the notes after them.", "values": {"sites": {"La": {"Vzz_1e21_V_per_m2": -7.6, "asymmetry": 0.0, "isotope": "139La", "quadrupole_coupling_size_MHz": 37.9, "highest_NQR_line_MHz": 8.11}, "Cu": {"Vzz_1e21_V_per_m2": 9.39, "asymmetry": 0.0, "Vzz_axis": "along c", "isotope": "63Cu", "quadrupole_coupling_size_MHz": 50.0, "highest_NQR_line_MHz": 25.0}, "Ge": {"Vzz_1e21_V_per_m2": -1.26, "asymmetry": 0.0, "isotope": "73Ge", "quadrupole_coupling_size_MHz": 5.97, "highest_NQR_line_MHz": 0.995}}}, "structure": {"cell": {"a": 4.239, "c": 4.249}, "sites": [["La", "1a", 0, 0, 0], ["Cu", "1d", "1/3", "2/3", 0.5], ["Ge", "1f", "2/3", "1/3", 0.5]], "relaxed_in": "r²SCAN", "starting_structure": "a calculated one from the Materials Project"}, "ground_state": {"method": "r²SCAN", "program": "dft", "energy_above_hull_meV_per_atom": 23, "magnetic_order": "none"}, "notes_on_the_results": {"notes": ["By Löwdin's projections, Cu's d orbitals hold 9.70 electrons, and dxy + dx²−y² − (dxz + dyz)/2 − dz² is −0.02, with z along the axis of Vzz. These counts move charge from anions to cations, so they compare only between sites with like neighbours, and to about 0.03 electron. A positive imbalance makes Vzz more positive, but uneven p orbitals, which aren't counted, often outweigh it.", "At La and Ge, a coarser mesh of k-points may change the gradient by up to a quarter, or by 0.04 × 10²¹ V/m² where it is small.", "The remaining notes are on the crystal's structure and ground state.", "The crystal lies 23 meV per atom above another structure of this formula, one built by analogy with a form of CeCuGe, in space group P6_3/mmc."]}, "run_times": {"this_property": ["r²SCAN single point with electric field gradients (3 atoms, 26×26×26 k-mesh): 15 s on 16 vCPUs (AMD EPYC).", "r²SCAN single point with electric field gradients (3 atoms, 19×19×19 k-mesh): 28 s on 4 vCPUs (AMD EPYC).", "r²SCAN single point (3 atoms, 16×16×16 k-mesh): 29 s on 4 vCPUs (Intel Xeon).", "Together these used 7.8 vCPU-minutes."]}}